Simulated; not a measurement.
{"formula": "Nb2Au", "space_group": "P4/nmm", "property": "relaxed structure and formation energy", "method": {"name": "r²SCAN", "program": "our DFT code", "known_error": "On alloys and other crystals with few anions or none in our tests, it missed measured formation enthalpies by 0.05 eV per atom and volumes by 1.5% on average. Its competing phases and elements may have used any of our builds. Put on one zero, their energies agreed within 0.13 meV per atom in nine of ten, but about one magnetic run in fifty ended in another state."}, "notes": ["A learned potential took the relaxation's first steps, and DFT finished it. No distortion of lower symmetry was looked for, except any that an order of spins or orbitals brings, so the crystal may be unstable against one.", "The values with spin–orbit coupling rest on a further run, with no atom moved. All the others leave it out. In our tests on six compounds, our DFT code and VASP differed by 0.01 eV per atom on average in the coupling's effect on the formation energy.", "The hull is built from a list of measured and predicted phases of these elements, in the same method. Most of those were relaxed by a learned potential and then loosely by DFT, which in a few left the potential's cell as it was.", "In our tests the cohesive energies of 22 transition metals missed by 0.4 eV per atom on average, and a compound carries its elements' errors in proportion.", "The states at the Fermi level are averaged over about 0.1 eV.", "A label such as Nb1 counts that element's sites, in the structure's order.", "The formation energy is relative to bcc Nb and fcc Au."], "structure": {"origin_choice": 2, "cell": {"a": 3.375, "c": 9.38}, "sites": [["Nb", "2c", 0.25, 0.25, 0.0845], ["Nb", "2c", 0.25, 0.25, 0.7434], ["Au", "2c", 0.25, 0.25, 0.4159]], "relaxed_in": "r²SCAN", "before_relaxation": {"source": "a calculated one, made by putting other elements into a structure from the Materials Project or the Crystallography Open Database and relaxing it with the learned potential PET-OMat", "space_group": "P4/nmm", "origin_choice": 2, "cell": {"a": 3.407, "c": 9.37}, "sites": [["Nb", "2c", 0.25, 0.25, 0.0842], ["Nb", "2c", 0.25, 0.25, 0.7438], ["Au", "2c", 0.25, 0.25, 0.4159]]}}, "values": {"formation_energy_eV_per_atom": -0.136, "energy_above_hull_meV_per_atom": 31, "cohesive_energy_eV_per_atom": 5.56, "band_gap_eV": 0.0, "states_at_fermi_level_per_eV_per_atom": 0.77, "unenhanced_sommerfeld_coefficient_mJ_per_K2_per_mol_of_atoms": 1.81, "density_g_per_cm3": 11.9, "volume_Å3_per_atom": 17.81, "magnetic_order": "none", "formation_energy_with_spin_orbit_eV_per_atom": -0.155, "band_gap_with_spin_orbit_eV": 0.0, "states_at_fermi_level_with_spin_orbit_per_eV_per_atom": 0.78, "dimensions_of_bonding": 3, "is_polar": false, "nearest_neighbours_Å": {"Nb–Au": 2.82, "Nb–Nb": 2.86}, "neighbours": {"Nb1": "13 Nb at 2.86 to 3.38 Å and 1 Au at 3.11 Å", "Nb2": "5 Au (4 at 2.82 and 1 at 3.07 Å) and 9 Nb (4 at 2.88, 1 at 3.20 and 4 at 3.38 Å)", "Au": "6 Nb (4 at 2.82, 1 at 3.07 and 1 at 3.11 Å) and 4 Au at 2.86 Å"}, "lowest_mixture_of_other_formulas": [{"formula": "Nb3Au2", "space_group": "I4/mmm", "share_of_atoms": 0.686, "formation_energy_eV_per_atom": -0.193, "structure_is_from": "the Materials Project"}, {"formula": "Nb13Au3", "space_group": "Pmmm", "share_of_atoms": 0.314, "formation_energy_eV_per_atom": -0.11, "structure_is_by_analogy": true}], "energy_above_that_mixture_meV_per_atom": 31}, "notes_on_the_results": {"notes": ["Another structure of this formula, one from Alexandria in space group Fmmm, lies 22 meV per atom below the crystal. That structure has a formation energy of −0.158 eV per atom and 17.6 Å³ per atom, and is listed with 3 atoms in its primitive cell. On its own mesh of k-points, that structure's gap is zero in r²SCAN.", "No lower state came from starting with parallel or opposed spins."]}, "run_times": {"relaxation_and_ground_state": ["The learned potential PET-MAD, first guess at the structure, which DFT may not use (6 atoms): 16 s on 4 vCPUs (AMD EPYC).", "Our DFT code, r²SCAN single point, 10 runs: from 6 s (6 atoms, 288 k-points, light settings) to 25 s (12 atoms, 144 k-points, spin-polarised, light settings) on 4 vCPUs (AMD EPYC), summing to 2.1 min.", "Our DFT code, r²SCAN single point (12 atoms, 144 k-points, spin-polarised, light settings): 13 s on 16 vCPUs (AMD EPYC).", "Our DFT code, r²SCAN relaxation (6 atoms, 384 k-points, 5 steps): 15 s on 4 vCPUs (AMD EPYC).", "Our DFT code, r²SCAN single point with band energies (6 atoms, 384 k-points, bands at 205 k-points): 14 s on 4 vCPUs (AMD EPYC).", "Our DFT code, r²SCAN single point with density of states (6 atoms, 243 k-points, 1,944-point k-mesh for the density of states): 11 s on 4 vCPUs (AMD EPYC).", "Our DFT code, r²SCAN+SOC single point with density of states (6 atoms, 243 k-points, 1,944-point k-mesh for the density of states): 13 s on 16 vCPUs (AMD EPYC).", "Together these used 19 vCPU-minutes."]}}